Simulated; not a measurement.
{"formula": "FeO", "space_group": "C2/m", "property": "a structure, formation energy and energy above competing phases from up to four learned potentials", "method": {"name": "a look by learned potentials, starting from the crystal as relaxed in r²SCAN+U (U = 2.5 eV on Fe)", "program": "UPET 0.3.1; MACE 0.3.16; ASE 3.30", "run_in": "the learned potential PET-OMATPES", "as_run": ["Learned potentials relaxed the crystal again, with its symmetry kept, so the structure and all values here come from their relaxations and not from DFT's. They give no moments and no gap. This is PET-OMATPES's structure."], "in_general": "Up to four learned potentials, and not DFT, relax the crystal, its elements and its likeliest competing phases: PET-MAD 1.6 and PET-OMATPES, which learned r²SCAN, and PET-OMat and MACE-MPA-0, which learned PBE. The first that suits it gives the values. None has dispersion or tells magnetic orders apart. For nine in ten dense, nonmagnetic crystals, volume was within 1% of r²SCAN's, and energy above competing phases within 25 meV per atom. ASE relaxes each structure, and our own scripts compare their energies. A gas is taken as a solid, with a fixed correction to r²SCAN's gas in the potentials that learned that functional.", "caveats": ["Real wüstite lacks some of its Fe. This is ideal FeO, starting from the slightly rhombohedral cell that was measured at 10 K."]}, "notes": ["potential | learned from | space group | volume (Å³ per atom) | formation energy (eV per atom) | height above the lowest mixture (meV per atom) | height above the formula's lowest other listed structure (meV per atom)", "Fixed settings of the potentials' relaxations of a crystal and its competing phases, unless a run says otherwise: BFGS moves the atoms and the cell together, in steps of up to 0.15 Å, until the forces are under 0.003 eV/Å or ten energies in a row lie within 0.04 meV per atom. It stops after 300 steps, or fewer in a cell of over 20 atoms, and has then settled only if its energy moved by under 2 meV per atom in the last fifth of those steps."], "caution": "Some of these results are doubtful; see the notes after them.", "values": {"volume_in_a_learned_potential_at_its_own_relaxed_structure_in_Å³_per_atom": 9.68, "formation_energy_in_a_learned_potential_at_its_own_relaxed_structures_in_eV_per_atom": -1.21, "energy_above_competing_phases_in_a_learned_potential_at_its_own_relaxed_structures_in_meV_per_atom": 112}, "structure": {"cell": {"a": 5.113, "b": 3.202, "c": 3.185, "beta": 127.23}, "sites": [["Fe", "2a", 0, 0, 0], ["O", "2d", 0, 0.5, 0.5]], "relaxed_in": "r²SCAN+U (U = 2.5 eV on Fe)", "starting_structure": "a measured one from the Crystallography Open Database"}, "notes_on_the_results": {"notes": ["Learned potentials relaxed the crystal again, with its symmetry kept, so the structure and all values here come from their relaxations and not from DFT's. They give no moments and no gap. This is PET-OMATPES's structure.", "Relaxed FeO: space group R-3m, which is within 0.1 Å of space group Fm-3m, 2 atoms in the primitive cell, 9.68 Å³ per atom, 6.16 g/cm³", "{\"group\": \"R-3m\", \"cell\": {\"a\": 3.041, \"c\": 7.254}, \"sites\": [[\"Fe\", \"3a\", 0, 0, 0], [\"O\", \"3b\", 0, 0, 0.5]]}", "The crystal began in space group C2/m with 2 atoms in the primitive cell, and ended within 0.03 Å of this higher symmetry.", "Neighbours: Fe has 6 O at 2.13 Å [FeO₆ octahedron]. O has 6 Fe at 2.13 Å. The shortest Fe–Fe distance is 2.99 Å.", "PET-OMATPES | r²SCAN | Fm-3m | 9.68 | −1.210 | 112 | 9", "PET-OMat | PBE | I4/mmm | 10.73 | not given | not given | −75", "MACE-MPA-0 | PBE | Fm-3m | 11.10 | not given | not given | −152", "Each potential's energies are on its own scale. It relaxed the elements too, and the listed phases that were likeliest to compete: 7 compounds of other formulas and one other structure of this formula. In PET-OMATPES the energy above these competing phases is 112 meV per atom, which is the height above the mixture.", "PET-MAD is left out, since it learned from calculations without spin. PET-OMat and MACE-MPA-0 learned the oxides and fluorides of Fe with a Hubbard U and the metal without, so those energies can't be compared. Given the above, the following numbers count as no result, and can be far off. PET-MAD gave a volume of 8.42 Å³ per atom, a formation energy of −1.060 eV per atom, a height of 340 meV per atom above the lowest mixture and a height of 198 meV per atom above the formula's lowest other listed structure. PET-OMat gave a formation energy of 0.024 eV per atom and a height of 286 meV per atom above the lowest mixture. MACE-MPA-0 gave a formation energy of 0.139 eV per atom and a height of 305 meV per atom above the lowest mixture.", "In PET-OMATPES, the lowest mixture is 88% Fe₃O₄ (space group Fd-3m) and 12% elemental Fe (space group Im-3m), by atoms. In PET-OMat, MACE-MPA-0 and PET-MAD, it is 83% Fe₂O₃ (from the Materials Project, space group R-3c) and 17% elemental Fe (space group Im-3m), by atoms. In each potential, the formula's lowest other listed structure is FeO (from the Materials Project, space group P4_2/mmc).", "PET-OMATPES learned plain r²SCAN, with no Hubbard U and no fitted references, so its energies aren't on the scale of a ground state in r²SCAN+U. PET-OMat's result depends on where it starts. Started again from the structure above, PET-OMat ends 5 meV per atom higher than in its row. It may have left that structure, so neither value need be that structure's energy.", "Relaxing the crystal took 17 steps in PET-OMATPES (from PET-OMat's result), 9 steps in PET-OMat and 20 steps in MACE-MPA-0."]}, "run_times": {"this_calculation": ["The learned potentials MACE-MPA-0, PET-MAD, PET-OMat and PET-OMATPES, relaxation in each, 15 runs: from 19 s (4 atoms) to 48 s (8 atoms) on 4 vCPUs (AMD EPYC), summing to 7.0 min."]}}